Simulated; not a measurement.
{"film": "ZrSi2", "face": "ZrSi₂(021)", "precursor": "Zr(CH3O)(MeCp)2(CH3)", "co_reactants": ["Si3H8"], "abbreviations": {"MeCpH": "1-methylcyclopentadiene, C6H8", "MeCp": "methylcyclopentadienyl, C6H7"}, "about": "A calculated cycle of thermal atomic layer deposition (ALD), in growth on one face of the film itself, so it says nothing of nucleation on another material. Its values are calculated, and use a measurement only where they say so. The precursor and the process may never have been tried, and volatility wasn't calculated. * marks an adsorbed species, (g) a gas and (s) a solid. Formulas show which atoms are joined, and no multiple bonds.", "caveat": "In rev-vdW-DF2's tests of this slab with Cl, CO and an adatom, a finer k-mesh than the energies' moved an energy of adsorption by up to 0.02 eV (1.3%), a wider cell (where the site was the same) by 0.03 eV (2.3%), and more held layers by 0.10 eV (7.1%), where the percentages are of those energies' mean size. By rev-vdW-DF2's static energies this ending would take up more Si even at the film's Si-poor limit, so a lone fragment here binds to a face that would probably be partly covered.", "series": ["Thermal ALD on ZrSi₂(021) with Si3H8, in which the metal's precursor changes", "Thermal ALD on ZrSi₂(021) from Zr(CH3O)(MeCp)2(CH3), in which the co-reactant changes", "Thermal ALD from Zr(CH3O)(MeCp)2(CH3) and Si3H8, in which the film or its face changes"], "conditions": "Zr(CH3O)(MeCp)2(CH3) at 10 Pa for 2 s, then Si3H8 at 100 Pa for 10 s, each followed by 5 s in vacuum.", "method": {"slab": "The slab was cut from the crystal at rev-vdW-DF2's lattice (a = 3.698, b = 14.789, c = 3.674 Å), and is 8.9 Å thick, with its lowest 56% of atoms held and Si outermost. In rev-vdW-DF2 it had the lowest surface energy, by only 2.8%, of 36 endings of 9 low-index faces that aren't polar, each in its smallest cell, at chemical potentials midway between those of the film's equilibria with its two neighbouring solids.", "dft": "Plane-wave PAW DFT in our DFT code. Each adsorbed fragment and each step was calculated alone on a slab about 11 to 14 Å wide. Learned potentials proposed poses and paths, and rev-vdW-DF2 gave the structures and the adsorbates' harmonic vibrations. r²SCAN+rVV10, optB88-vdW and RPBE are single points on those. optB88-vdW is close kin to rev-vdW-DF2, so their agreement shows little. RPBE has no dispersion, and can leave a molecule unbound on those structures, which acts as a false barrier to its landing, so its kinetics means little for bulky precursors.", "network": "The steps were listed by rule: the loss of each ligand, the scissions of small fragments, chosen transfers of H and of ligands, and the ways to volatile products. A step outside that list may be faster. A metal complex or silane that any of our cycles doses is taken only in the pose in which it lands, even where a step makes it on the face. Some have a form that is lower by 0.2 to about 2 eV, so such a step can be far too slow. A larger ligand breaks down only by the one or two routes that a rough search with the learned potential PET-MAD found easiest, and takes H in one order. That choice matters: for one Ru precursor, adding other cycles' carbon fragments cut the growth 7 to 600 times, and the precursor's own deposition thousands of times.", "rates": "Harmonic transition-state theory, on the adsorbates' own modes less a saddle's lowest, with those under 50 cm⁻¹ raised to that, and ideal gases with their full entropy. There's no tunnelling, and equivalent paths count once. Diffusion and a molecule's landing in its adsorbed state are assumed to have no barrier. An atom joins or leaves a solid, with no barrier, as a bare adatom. On a flat face a lone one usually lies well above the solid, so the last ligand may leave more easily at a real step or island. A metal atom can also do so with one of the face's O, as at a kink, and in a further run with one halogen. Either can give etching, which may or may not be real. Where DFT's layers of a compound film's own elements, or of Al or Zn, gather into islands, atoms also pass straight between those and the solids, which can speed etching as well as growth, though a step's values are a lone adatom's. Other atoms first have to leave theirs.", "simulation": "Our own mean-field rate equations, with 15 sites a nm² and nothing fitted to measurements, ran from the clean face for up to 100 cycles. Residues can go on building up for thousands, so even a growth that isn't marked as still changing may later fall, or stop. By-products never return, one with a metal, Si or B but no C or H leaves no faster than its vapour pressure in that functional allows (where it isn't also a reactant, and the calculated solids and 100 Pa of O2 can make it up; RPBE's is often many powers of ten above the others', and can give false etching), and the face keeps its structure. In a cycle, residues stay on top and block the face, and a solid that their chemical potentials favour is only noted. The precursor was also run by itself, on the steps that all its cycles on this face share, and once more with its metal's carbides, nitrides, oxides and phosphides free to grow and one atomic layer of the film within reach. Any carbon of its own can also become graphite, with no barrier, in a third such run, and in no other. In those three its own O, and its N except on a nitride, are crowded as its other fragments are. No other solid has a surface of its own, so the model can miss the growth of an oxide that ends a real window. The cycles ended sooner only where they repeated exactly, or were very slow to integrate. Any others are marked as still changing if their deposit varied by over 5% plus 0.005 atoms a nm² in the last 30, unless they swing. A swing's mean can depend on the time steps. The metal and each calculated compound of the film's two elements can grow, with no barrier to nucleation or to mixing, though a bare metal atom reaches a compound only through its pure solid, and one atomic layer of the earlier film can react in each cycle, or in the whole of a reactant's run by itself. Many windows rest on that depth. Si or B that nothing takes up stays adsorbed, so its dose limits itself by assumption. Bare foreign adatoms that are under 1e-20 a site name no solid, unless the face also holds islands of them, or bare carbon chains.", "crowding": "A fragment's binding weakens as in DFT's layers of it, or of one with the same two or more atoms other than H, and steeply beyond the densest, which a small cell can make too sharp for a large ligand. Any other, and NH3, is raised by the layer's spreading pressure times its van der Waals footprint, and if it's volatile by at most its binding. Any attraction in DFT's layers is left out, unless single atoms gather into islands. A gas with a calculated vapour pressure counts as volatile above 1e-4 Pa, a sharp switch that can itself start or stop the growth. Only this cycle's own layers lend their curves, so another cycle on this face may crowd the same fragment differently. A molecule that may lie on top of the layer takes almost no room, so one that evaporates slowly can pile up past a layer. A metal complex's saddle is raised as its reactants are, and any other by the mean of its two sides. There are no hydrogen bonds between unlike species, so NH3 and H2O are hindered too much. In 5678 of our rev-vdW-DF2 calculations of a fragment or a saddle in a layer of another, made after this rule was chosen, the mean rise was 0.52 eV, and 0.80 eV by this rule, whose mean error was 0.50 eV (77% of the rises' mean size). 40% of those layers were of O, CO, Cl or F, and 75% on pure metals. A full layer can jam, since a step's products need their whole size in it, which can give a false lack of growth. Growth can be very sensitive to those sizes: making one residue 7% smaller cut one cycle's a hundredfold, and giving fragments that differ only in H their own sizes, in place of one, moved some onsets by over 200 K, in several functionals alike. The model also assumes that H crowds only H, that bare metal atoms crowd only each other, that a co-reactant's own O, N, halogen, Si, B, Al or Zn species crowd only each other (but for O beside a halide or oxide precursor), and that all the rest crowd each other. In DFT's layers those groups do crowd each other. The assumption stands in for a real layer's defects and for reactions on top of it, so the groups' amounts can add up to more than a real face holds. One further run has a single group. Where a layer was calculated in two cells, and its lone fragment binds more strongly in the wider one than in the narrower, that gain is left out, as is any smaller repulsion."}, "checks_against_measurements": ["This model missed our pass mark against published processes (70% of each outcome right, and temperatures within 50 K, better than guessing their median and 75% in order). So did an earlier version, whose cases guided its changes. It ran at its own doses, on flat faces, and is fitted to no case, but wasn't built blind to any. Growth counted, self-limited or not, at any temperature that the paper tried, unless one foreign solid stayed favoured. The figures are rev-vdW-DF2's. Its new cases are too few for a pass. Of 6 processes that grew the metal, it grew it in 3, but all of those are just old cases with one more dose. In 6 that grew an oxide or a nitride, it grew no metal, but nothing else either. For 7 precursors, its temperatures of decomposition were a mean 219 K from the published ones (42% of the absolute temperature; +162 K with its sign), or 120 K (23%; +40 K) if their carbon can become graphite, against 85 K for guessing their median. Many of the published ones are only upper bounds, and one is disputed. On the old cases, which are no test of the changes, it grew the metal in 19 of the 24 that did (RPBE in 4, and rev-vdW-DF2 in 2 if every adsorbate crowds every other), and wrongly in 3 of the 11 that didn't. It was off by 78 K (16%; +58 K) in 18 lowest reported temperatures of growth, against 47 K for guessing, and by 267 K (50%; +255 K) in 8 of decomposition, or 126 K (24%; +37 K) with graphite, against 86 K. Temperatures outside 50 to 650 °C count as those ends, and without graphite 9 of the 15 precursors didn't decompose below 650 °C. Most of the processes that grew the metal burn the ligands of Ru, Rh or Ir, and none confirms the model's growth from a chloride, or of a silicide or an aluminide.", "The model also missed our pass mark on published processes for Co, Cu, Ni, Pt, W and four nitrides, with no silicide or aluminide among them. They were listed beforehand, but the model was then changed after runs on closely related cycles, and a few weren't calculated. In rev-vdW-DF2 it grew the metal in 13 of 15 that did (7 if every adsorbate crowds every other, and 4 in RPBE), though two of those were only a Cu precursor's own decomposition. The count stayed at 13 until more of nitrogen's steps were added, which made it 14, but that came after these results had been seen, so the gain is no test. It grew the metal in just 2 of 12 more that had been set aside as poorer tests. It grew a conducting nitride in 2 of 10 that did, and only from 450 °C. Of 28 that gave an oxide, another nitride or nothing, it wrongly grew the conductor in 11 (4 with that crowding), and nothing in 14. With O₂ or O₃ as the only co-reactant, all 12 processes of Co, Cu, Ni and W really gave oxides, but it gave the metal in 7. It was off by a mean 122 K (23% of the absolute temperature; +89 K with its sign) in 11 lowest reported temperatures of growth, most of all on the nitrides, against 79 K for guessing their median. In 11 temperatures of decomposition, many only bounds and none on Cu or Ni, it was off by 264 K (51%; +264 K), or 135 K (26%; +84 K) with graphite, against 66 K. Those figures count as 650 °C the 2 that didn't grow below that, and the 7 that didn't decompose (1 with graphite).", "Against the tabulated enthalpies of 26 whole reactions of 12 precursors (halides, carbonyls and RuO₄), for each molecule of precursor, the mean absolute error was 1.57 eV (47% of the mean size) in rev-vdW-DF2, 1.59 (47%) in r²SCAN+rVV10, 1.94 (57%) in optB88-vdW and 1.76 (52%) in RPBE. Every one was too far uphill in every method, so the methods' spread doesn't show this error. VASP repeated three of them in all but RPBE, and was a further 0.05 to 0.36 eV uphill (2% to 13% of the error). In rev-vdW-DF2, 93 differences between them of over 0.3 eV (5.1 on average) were 15% off, and 95% had the right sign. So rev-vdW-DF2 missed our pass mark (0.5 eV and 15%). For 3 that burn two precursors' ligands, the mean absolute error was 5.53 eV (8.9% of the mean size) in rev-vdW-DF2, 4.46 (7.1%) in r²SCAN+rVV10, 5.67 (9.1%) in optB88-vdW and 4.88 (7.8%) in RPBE. So rev-vdW-DF2 missed our pass mark (the same).", "Against 15 barriers of small molecules on Ru, Rh, Ir and NiAl, derived from measurements (three are those of functionals that match molecular beams, one of them RPBE), the mean absolute error was 0.41 eV (46% of the mean size) in rev-vdW-DF2, 0.50 (55%) in r²SCAN+rVV10, 0.35 (39%) in optB88-vdW and 0.16 (18%) in RPBE. On average rev-vdW-DF2 put the 7 from the gas 0.56 eV (77%) too low, the 5 splittings on the surface 0.29 eV (31%) too low and the 3 recombinations 0.28 eV (22%) too high. In rev-vdW-DF2, 29 differences between them of over 0.2 eV (0.87 on average) were 58% off, and 86% had the right sign. So rev-vdW-DF2 missed our pass mark (0.2 eV and 25%, with differences under 50% off and 85% right in sign). RPBE met it. Trends between faces are barely tested. No measured case had a halogen, a precursor or a large ligand, or was on Mo or a silicide.", "Against 9 binding energies of H, O and small molecules on Ru, Rh and Ir, derived from measurements, the mean absolute error was 0.33 eV (29% of the mean size) in rev-vdW-DF2, 0.49 (43%) in r²SCAN+rVV10, 0.33 (29%) in optB88-vdW and 0.29 (25%) in RPBE. In rev-vdW-DF2, all of them were too strong. RPBE's error is mostly that of NH₃ and two alkanes, which it binds too weakly or not at all. In rev-vdW-DF2, 7 differences between them of over 0.2 eV (0.61 on average) were 25% off, and 100% had the right sign. So rev-vdW-DF2 missed our pass mark (0.2 eV and 25%, with differences under 50% off and 85% right in sign). Trends between faces are barely tested. No measured case had a halogen, a precursor or a large ligand, or was on Mo or a compound."], "this_network": {"fragments": 99, "steps": {"with a saddle": 140, "with no saddle on their lowest proposed path": 3, "with an estimated top": 8, "left out for want of a value": 1}, "layers": 15, "left_out": ["Zr(MeCp)* → Zr* + (MeCp)*"]}, "how_steps_are_given": "Each functional's list is the reaction energy and the barrier (electronic, in eV), and log10 of the rate constant per second at 200, 300 and 400 °C. All are for the bare face, and count from reactants that lie apart, so crowding changes them. A rate is the constant times each reactant's coverage, and a landing's is for one site at its dose's pressure. The bonds and the prefactor are rev-vdW-DF2's, and the prefactor goes with the electronic barrier at 300 °C. The lists of fastest steps rank only scissions, chosen transfers and desorption, and not additions or most other reverse steps, which may be faster.", "cycle": {"simulation": "rev-vdW-DF2's at 400 °C", "outcome": "no growth of ZrSi2, with solid SiC favoured", "route": "A closed route for one unit of film, which doesn't run at any useful rate. It's pieced together from the commonest steps in any of that simulation's cycles, with a preference for taking up a co-reactant and for ordinary by-products.", "net": {"reaction": "Zr(CH3O)(MeCp)2(CH3)(g) + 2/3 Si3H8(g) → ZrSi2(s) + MeCpH(g) + cyclo[C(CH2)CHCHCHCH](g) + 1/2 C2H4(g) + HCHO(g) + 11/3 H2(g)", "electronic energy, and free energy at 200, 300 and 400 °C with each gas at 1 bar, in eV": {"rev-vdW-DF2": [4.1, 0.29, -0.4, -1.08], "r²SCAN+rVV10": [4.83, 1.02, 0.33, -0.35], "optB88-vdW": [4.46, 0.64, -0.04, -0.72], "RPBE": [3.56, -0.25, -0.93, -1.62]}, "agreement": "The functionals disagree on the sign at 300 °C, where they differ by up to 1.26 eV, or 296% of its mean size."}, "doses": [{"dose": "Zr(CH3O)(MeCp)2(CH3)", "sum": "Zr(CH3O)(MeCp)2(CH3)(g) + 2 Si* → ZrSi2(s) + MeCpH(g) + cyclo[C(CH2)CHCHCHCH](g) + 1/2 C2H4(g) + HCHO(g) + H2(g)", "steps": [{"step": "Zr(CH3O)(MeCp)2(CH3)(g) → Zr(CH3O)(MeCp)2(CH3)*", "rev-vdW-DF2": [-1.42, 0.0, 3.7, 3.6, 3.6], "r²SCAN+rVV10": [-1.62, 0.0, 3.7, 3.6, 3.6], "optB88-vdW": [-1.5, 0.0, 3.7, 3.6, 3.6], "RPBE": [0.06, 0.06, -4.2, -3.9, -3.6]}, {"step": "Zr(CH3O)(MeCp)2(CH3)* → Zr(CH3O)(MeCp)2* + CH3*", "note": "Its top isn't a converged saddle, but is held where a learned potential's was.", "rev-vdW-DF2": [-1.16, 0.29, 10.9, 11.4, 11.8], "r²SCAN+rVV10": [-1.2, 0.37, 10.1, 10.7, 11.2], "optB88-vdW": [-1.1, 0.25, 11.3, 11.8, 12.1], "RPBE": [-0.54, 0.01, 13.0, 13.1, 13.1], "log10_prefactor": 14.0}, {"step": "Zr(CH3O)(MeCp)2* → Zr(CH3O)(MeCp)* + (MeCp)*", "rev-vdW-DF2": [-0.62, 1.13, 1.7, 3.7, 5.1], "r²SCAN+rVV10": [-0.62, 1.19, 1.1, 3.2, 4.6], "optB88-vdW": [-0.52, 1.13, 1.7, 3.7, 5.1], "RPBE": [1.3, -0.1, 2.2, 3.8], "bonds_at_the_saddle": "Zr–C 2.61 Å", "log10_prefactor": 13.6}, {"step": "Zr(CH3O)(MeCp)* → Zr(MeCp)* + CH3O*", "rev-vdW-DF2": [-0.3, 0.69, 5.9, 7.2, 8.1], "r²SCAN+rVV10": [-0.36, 0.7, 5.8, 7.1, 8.0], "optB88-vdW": [-0.28, 0.69, 6.0, 7.2, 8.1], "RPBE": [-0.42, 0.45, 8.6, 9.4, 10.0], "bonds_at_the_saddle": "Zr–O 2.96 Å", "log10_prefactor": 13.3}, {"step": "Zr(MeCp)* → Zr(cyclo[C(CH2)CHCHCHCH])* + H*", "rev-vdW-DF2": [-0.11, 1.21, 1.3, 3.3, 4.7], "r²SCAN+rVV10": [-0.2, 1.31, 0.3, 2.4, 3.9], "optB88-vdW": [-0.06, 1.27, 0.7, 2.8, 4.3], "RPBE": [0.04, 1.4, -0.8, 1.6, 3.2], "bonds_at_the_saddle": "C–H 1.86 Å", "log10_prefactor": 13.9}, {"step": "Zr(cyclo[C(CH2)CHCHCHCH])* → Zr* + cyclo[C(CH2)CHCHCHCH]*", "rev-vdW-DF2": [1.51, 2.4, -11.8, -7.5, -4.4], "r²SCAN+rVV10": [1.54, 2.57, -13.7, -9.0, -5.7], "optB88-vdW": [1.56, 2.4, -11.9, -7.5, -4.4], "RPBE": [1.79, 2.68, -14.8, -9.9, -6.5], "bonds_at_the_saddle": "Zr–C 2.87 Å", "log10_prefactor": 13.6}, {"step": "cyclo[C(CH2)CHCHCHCH]* → cyclo[C(CH2)CHCHCHCH](g)", "rev-vdW-DF2": [2.32, 2.32, -6.4, -2.2, 0.8], "r²SCAN+rVV10": [2.6, 2.6, -9.3, -4.6, -1.3], "optB88-vdW": [2.25, 2.25, -5.7, -1.6, 1.3], "RPBE": [1.07, 1.07, 6.9, 8.8, 10.1], "log10_prefactor": 18.2}, {"step": "CH3O* → HCHO* + H*", "rev-vdW-DF2": [0.39, 1.63, -3.5, -0.8, 1.1], "r²SCAN+rVV10": [0.4, 1.74, -4.7, -1.7, 0.3], "optB88-vdW": [0.4, 1.7, -4.3, -1.4, 0.6], "RPBE": [0.45, 1.81, -5.4, -2.3, -0.2], "bonds_at_the_saddle": "C–H 1.76 Å", "log10_prefactor": 13.5}, {"step": "HCHO* → HCHO(g)", "rev-vdW-DF2": [1.9, 1.9, -2.2, 1.1, 3.4], "r²SCAN+rVV10": [2.05, 2.05, -3.8, -0.2, 2.3], "optB88-vdW": [1.92, 1.92, -2.5, 0.9, 3.3], "RPBE": [1.25, 1.25, 4.7, 6.8, 8.3], "log10_prefactor": 17.8}, {"step": "CH3* → CH2* + H*", "rev-vdW-DF2": [0.31, 1.05, 3.0, 4.7, 5.9], "r²SCAN+rVV10": [0.3, 1.15, 2.0, 3.9, 5.2], "optB88-vdW": [0.3, 1.08, 2.7, 4.5, 5.7], "RPBE": [0.39, 1.14, 2.1, 4.0, 5.3], "bonds_at_the_saddle": "C–H 1.79 Å", "log10_prefactor": 14.0}, {"step": "(MeCp)* + H* → MeCpH*", "rev-vdW-DF2": [0.14, 0.91, 3.7, 5.3, 6.4], "r²SCAN+rVV10": [0.12, 0.97, 3.1, 4.8, 6.0], "optB88-vdW": [0.18, 0.97, 3.1, 4.8, 6.0], "RPBE": [0.29, 0.93, 3.5, 5.1, 6.3], "bonds_at_the_saddle": "C–H 1.46 Å", "log10_prefactor": 13.3}, {"step": "MeCpH* → MeCpH(g)", "rev-vdW-DF2": [1.5, 1.5, 3.3, 6.0, 7.8], "r²SCAN+rVV10": [1.71, 1.71, 1.1, 4.1, 6.2], "optB88-vdW": [1.47, 1.47, 3.7, 6.3, 8.1], "RPBE": [0.06, 0.06, 13.0, 13.1, 13.1], "log10_prefactor": 19.2}, {"step": "2 CH2* → C2H4*", "times": "1/2", "rev-vdW-DF2": [0.09, 0.79, 3.7, 5.2, 6.3], "r²SCAN+rVV10": [0.14, 0.91, 2.4, 4.1, 5.3], "optB88-vdW": [0.16, 0.86, 2.9, 4.5, 5.7], "RPBE": [0.08, 0.9, 2.5, 4.2, 5.4], "bonds_at_the_saddle": "C–C 2.06 Å", "log10_prefactor": 12.1}, {"step": "C2H4* → C2H4(g)", "times": "1/2", "rev-vdW-DF2": [1.25, 1.25, 4.0, 6.3, 7.8], "r²SCAN+rVV10": [1.45, 1.45, 1.9, 4.5, 6.3], "optB88-vdW": [1.18, 1.18, 4.9, 7.0, 8.4], "RPBE": [0.53, 0.53, 11.8, 12.7, 13.1], "log10_prefactor": 17.3}, {"step": "2 H* → H2*", "rev-vdW-DF2": [0.97, 1.3, 0.1, 2.5, 4.1], "r²SCAN+rVV10": [1.15, 1.46, -1.6, 1.0, 2.9], "optB88-vdW": [0.96, 1.33, -0.2, 2.1, 3.8], "RPBE": [0.93, 1.29, 0.2, 2.5, 4.1], "bonds_at_the_saddle": "H–H 1.20 Å", "log10_prefactor": 13.8}, {"step": "H2* → H2(g)", "rev-vdW-DF2": [0.14, 0.14, 13.0, 13.1, 13.1], "r²SCAN+rVV10": [0.17, 0.17, 13.0, 13.1, 13.1], "optB88-vdW": [0.11, 0.11, 13.0, 13.1, 13.1], "RPBE": [-0.06, 0.0, 13.0, 13.1, 13.1], "log10_prefactor": 14.3}, {"step": "Zr* → Zr(s)", "reaction_energy_eV": {"rev-vdW-DF2": 0.42, "r²SCAN+rVV10": 0.54, "optB88-vdW": 0.37}}, {"step": "1/2 Zr(s) + Si* → 1/2 ZrSi2(s)", "times": "2", "reaction_energy_eV": {"rev-vdW-DF2": -0.78, "r²SCAN+rVV10": -0.8, "optB88-vdW": -0.73, "RPBE": -0.72}}]}, {"dose": "Si3H8", "sum": "2/3 Si3H8(g) → 8/3 H2(g) + 2 Si*", "steps": [{"step": "Si3H8(g) → Si3H8*", "times": "2/3", "rev-vdW-DF2": [-0.81, 0.0, 4.9, 4.9, 4.8], "r²SCAN+rVV10": [-0.77, 0.0, 4.9, 4.9, 4.8], "optB88-vdW": [-0.83, 0.0, 4.9, 4.9, 4.8], "RPBE": [0.35, 0.35, -4.2, -3.4, -2.7]}, {"step": "Si3H8* → SiH3SiHSiH3* + H*", "times": "2/3", "rev-vdW-DF2": [-1.37, 0.0, 13.0, 13.1, 13.1], "r²SCAN+rVV10": [-1.53, 0.0, 13.0, 13.1, 13.1], "optB88-vdW": [-1.25, 0.11, 11.7, 11.8, 11.8], "RPBE": [-1.37, 0.13, 11.5, 11.5, 11.6], "bonds_at_the_saddle": "Si–H 2.20 Å", "log10_prefactor": 13.1}, {"step": "SiH3SiHSiH3* → SiH3SiH* + SiH3*", "times": "2/3", "rev-vdW-DF2": [-0.92, 8.3, 9.1, 9.6], "r²SCAN+rVV10": [-1.02, 0.42, 8.5, 9.3, 9.8], "optB88-vdW": [-0.8, 0.54, 7.2, 8.2, 8.9], "RPBE": [-0.63, 0.5, 7.7, 8.6, 9.2], "bonds_at_the_saddle": "Si–Si 3.15 Å", "log10_prefactor": 13.0}, {"step": "SiH3SiH* → SiH3* + SiH*", "times": "2/3", "rev-vdW-DF2": [-0.68, 0.54, 7.3, 8.3, 9.0], "r²SCAN+rVV10": [-0.87, 0.53, 7.4, 8.4, 9.1], "optB88-vdW": [-0.69, 0.56, 7.1, 8.1, 8.9], "RPBE": [-0.78, 0.43, 8.4, 9.3, 9.8], "bonds_at_the_saddle": "Si–Si 2.57 Å", "log10_prefactor": 13.1}, {"step": "SiH3* → SiH2* + H*", "times": "4/3", "rev-vdW-DF2": [-0.27, 0.48, 8.3, 9.1, 9.6], "r²SCAN+rVV10": [-0.37, 0.5, 8.2, 9.0, 9.5], "optB88-vdW": [-0.17, 0.59, 7.2, 8.2, 8.8], "RPBE": [-0.21, 0.56, 7.5, 8.4, 9.1], "bonds_at_the_saddle": "Si–H 2.18 Å", "log10_prefactor": 13.3}, {"step": "SiH2* → SiH* + H*", "times": "4/3", "rev-vdW-DF2": [-0.47, 0.27, 10.9, 11.3, 11.6], "r²SCAN+rVV10": [-0.57, 0.28, 10.8, 11.3, 11.6], "optB88-vdW": [-0.46, 0.3, 10.6, 11.1, 11.4], "RPBE": [-0.48, 0.26, 11.0, 11.4, 11.7], "bonds_at_the_saddle": "Si–H 2.05 Å", "log10_prefactor": 13.7}, {"step": "SiH* → Si* + H*", "times": "2", "rev-vdW-DF2": [-0.23, 0.49, 8.5, 9.3, 9.8], "r²SCAN+rVV10": [-0.21, 0.64, 6.9, 7.9, 8.7], "optB88-vdW": [-0.22, 0.51, 8.2, 9.1, 9.7], "RPBE": [-0.18, 0.52, 8.1, 8.9, 9.6], "bonds_at_the_saddle": "Si–H 2.09 Å", "log10_prefactor": 13.6}, {"step": "2 H* → H2*", "times": "8/3", "values": "as above"}, {"step": "H2* → H2(g)", "times": "8/3", "values": "as above"}]}]}, "competing_reactions": {"fastest_steps_of_each_reactant_and_ligand": {"Zr(CH3O)(MeCp)2(CH3)*": [{"step": "Zr(CH3O)(MeCp)2(CH3)* → Zr(CH3O)(MeCp)2* + CH3*", "values": "as above"}, {"step": "Zr(CH3O)(MeCp)2(CH3)* → Zr(CH3O)(MeCp)2(CH2)* + H*", "rev-vdW-DF2": [-0.82, 0.75, 6.5, 7.6, 8.5], "r²SCAN+rVV10": [-0.86, 0.85, 5.4, 6.8, 7.7], "optB88-vdW": [-0.86, 0.77, 6.3, 7.4, 8.3], "RPBE": [-0.5, 1.01, 3.7, 5.3, 6.5], "bonds_at_the_saddle": "C–H 1.57 Å", "log10_prefactor": 14.2}, {"step": "Zr(CH3O)(MeCp)2(CH3)* → Zr(CH3O)(MeCp)2(CH3)(g)", "rev-vdW-DF2": [1.42, 1.42, 5.2, 7.6, 9.3], "r²SCAN+rVV10": [1.62, 1.62, 3.0, 5.8, 7.8], "optB88-vdW": [1.5, 1.5, 4.3, 6.9, 8.7], "RPBE": [-0.06, 0.0, 13.0, 13.1, 13.1], "log10_prefactor": 20.1}], "Si3H8*": [{"step": "Si3H8* → SiH3SiHSiH3* + H*", "values": "as above"}, {"step": "Si3H8* → SiH3SiH2SiH2* + H*", "rev-vdW-DF2": [-1.41, 0.17, 11.6, 11.8, 12.0], "r²SCAN+rVV10": [-1.62, 0.17, 11.7, 11.9, 12.0], "optB88-vdW": [-1.33, 0.25, 10.8, 11.1, 11.4], "RPBE": [-1.33, 0.24, 10.9, 11.2, 11.4], "bonds_at_the_saddle": "Si–H 1.83 Å", "log10_prefactor": 13.3}, {"step": "Si3H8* → SiH3SiH2* + SiH3*", "rev-vdW-DF2": [-1.77, 0.1, 11.3, 11.4, 11.5], "r²SCAN+rVV10": [-1.96, 0.07, 11.7, 11.7, 11.7], "optB88-vdW": [-1.62, 0.2, 10.3, 10.6, 10.8], "RPBE": [-1.59, 0.23, 10.0, 10.3, 10.5], "bonds_at_the_saddle": "Si–Si 2.37 Å", "log10_prefactor": 12.3}, {"step": "Si3H8* → Si3H8(g)", "rev-vdW-DF2": [0.81, 0.81, 9.8, 11.1, 12.0], "r²SCAN+rVV10": [0.77, 0.77, 10.1, 11.4, 12.3], "optB88-vdW": [0.83, 0.83, 9.6, 11.0, 11.9], "RPBE": [-0.35, 0.0, 13.0, 13.1, 13.1], "log10_prefactor": 18.2}], "CH3*": [{"step": "CH3* → CH2* + H*", "values": "as above"}, {"step": "CH3* → CH3(g)", "rev-vdW-DF2": [2.82, 2.82, -12.3, -7.3, -3.8], "r²SCAN+rVV10": [2.79, 2.79, -12.0, -7.1, -3.6], "optB88-vdW": [2.76, 2.76, -11.7, -6.8, -3.4], "RPBE": [2.29, 2.29, -6.7, -2.7, 0.1], "log10_prefactor": 17.5}], "(MeCp)*": [{"step": "(MeCp)* → cyclo[C(CH2)CHCHCHCH]* + H*", "rev-vdW-DF2": [-0.42, 1.03, 2.6, 4.3, 5.4], "r²SCAN+rVV10": [-0.56, 1.1, 1.9, 3.7, 5.0], "optB88-vdW": [-0.36, 1.11, 1.9, 3.6, 4.9], "RPBE": [-0.27, 1.31, -0.3, 1.9, 3.4], "bonds_at_the_saddle": "C–H 1.68 Å", "log10_prefactor": 13.3}], "CH3O*": [{"step": "CH3O* → CH3* + O*", "rev-vdW-DF2": [-1.37, 1.55, -2.5, 0.3, 2.2], "r²SCAN+rVV10": [-1.42, 1.79, -5.0, -1.8, 0.4], "optB88-vdW": [-1.4, 1.49, -1.8, 0.8, 2.7], "RPBE": [-1.23, 1.59, -2.9, -0.1, 1.9], "bonds_at_the_saddle": "C–O 2.04 Å", "log10_prefactor": 13.9}, {"step": "CH3O* → HCHO* + H*", "values": "as above"}]}, "the_precursor_alone": {"about": "One dose and purge of the precursor on the clean face at 400 °C, in rev-vdW-DF2's simulation.", "gases_given_off_less_taken_up_per_nm2": {"H2(g)": 5.7, "Zr(CH3O)(MeCp)2(CH3)(g)": -1.3, "MeCpH(g)": 0.52, "cyclo[C(CH2)CHCHCHCH](g)": 0.021, "HCHO(g)": 0.011}, "left_on_each_nm2": {"Si*": 5.0, "Zr(cyclo[C(CH2)CHCHCHCH])*": 1.3, "O*": 1.3, "CCC*": 0.86, "cyclo[C(CH)CCHCHCH]*": 0.54, "cyclo[CCCHCHCH]*": 0.27}, "one_of_its_routes": "Zr(CH3O)(MeCp)2(CH3)(g) → Zr(cyclo[C(CH2)CHCHCHCH])* + MeCpH(g) + 2/3 CCC* + 3 H2(g) + O*", "steps": [{"step": "Zr(CH3O)(MeCp)2(CH3)(g) → Zr(CH3O)(MeCp)2(CH3)*", "values": "as above"}, {"step": "Zr(CH3O)(MeCp)2(CH3)* → Zr(CH3O)(MeCp)2* + CH3*", "values": "as above"}, {"step": "Zr(CH3O)(MeCp)2* → Zr(MeCp)2* + CH3O*", "note": "Its lowest proposed path had no saddle. Any further barrier is the height of a pose on that path over the lowest one.", "rev-vdW-DF2": [-0.6, 3.4, 5.0, 6.1], "r²SCAN+rVV10": [-0.65, 0.95, 2.7, 4.4, 5.6], "optB88-vdW": [-0.52, 0.9, 3.2, 4.8, 6.0], "RPBE": [-0.56, 1.05, 1.6, 3.5, 4.9], "log10_prefactor": 12.8}, {"step": "Zr(MeCp)2* → Zr(MeCp)* + (MeCp)*", "note": "Its top is the highest of several saddles.", "rev-vdW-DF2": [-0.33, 1.17, 1.1, 3.2, 4.7], "r²SCAN+rVV10": [-0.33, 1.22, 0.6, 2.8, 4.3], "optB88-vdW": [-0.28, 1.14, 1.5, 3.5, 5.0], "RPBE": [-0.3, 1.18, 1.0, 3.1, 4.6], "bonds_at_the_saddle": "Zr–C 2.52 Å", "log10_prefactor": 13.5}, {"step": "Zr(MeCp)* → Zr(cyclo[C(CH2)CHCHCHCH])* + H*", "values": "as above"}, {"step": "CH3O* → CH3* + O*", "values": "as above"}, {"step": "CH3* → CH2* + H*", "times": "2", "values": "as above"}, {"step": "CH2* → CH* + H*", "times": "2", "rev-vdW-DF2": [-0.38, 0.76, 6.0, 7.2, 8.0], "r²SCAN+rVV10": [4.7, 6.1, 7.1], "optB88-vdW": [-0.32, 0.83, 5.2, 6.6, 7.5], "RPBE": [-0.29, 4.7, 6.1, 7.1], "bonds_at_the_saddle": "C–H 1.63 Å", "log10_prefactor": 13.9}, {"step": "CH* → C* + H*", "times": "4/3", "rev-vdW-DF2": [0.1, 1.62, -3.0, -0.1, 1.9], "r²SCAN+rVV10": [0.07, 1.73, -4.1, -1.1, 1.0], "optB88-vdW": [0.06, 1.6, -2.8, 0.0, 2.0], "RPBE": [0.19, 1.65, -3.4, -0.5, 1.6], "bonds_at_the_saddle": "C–H 1.68 Å", "log10_prefactor": 14.1}, {"step": "CH* + C* → CHC*", "times": "2/3", "rev-vdW-DF2": [0.7, 1.85, -6.5, -3.1, -0.7], "r²SCAN+rVV10": [0.84, 2.13, -9.5, -5.6, -2.8], "optB88-vdW": [0.69, 1.83, -6.3, -2.9, -0.5], "RPBE": [0.7, 1.91, -7.1, -3.6, -1.1], "bonds_at_the_saddle": "C–C 2.25 Å", "log10_prefactor": 13.2}, {"step": "CHC* → C2* + H*", "times": "2/3", "rev-vdW-DF2": [-0.05, 1.24, 1.3, 3.4, 4.9], "r²SCAN+rVV10": [-0.19, 1.27, 1.0, 3.1, 4.7], "optB88-vdW": [-0.07, 1.27, 1.1, 3.2, 4.7], "RPBE": [0.05, 1.32, 0.4, 2.7, 4.3], "bonds_at_the_saddle": "C–H 1.63 Å", "log10_prefactor": 14.3}, {"step": "(MeCp)* + H* → MeCpH*", "values": "as above"}, {"step": "MeCpH* → MeCpH(g)", "values": "as above"}, {"step": "C2* + C* → CCC*", "times": "2/3", "rev-vdW-DF2": [0.04, 1.43, -2.0, 0.6, 2.4], "r²SCAN+rVV10": [0.2, 1.71, -5.0, -1.9, 0.3], "optB88-vdW": [0.09, 1.43, -2.1, 0.5, 2.4], "RPBE": [-0.04, 1.44, -2.2, 0.5, 2.3], "bonds_at_the_saddle": "C–C 1.91 Å", "log10_prefactor": 13.1}, {"step": "2 H* → H2*", "times": "3", "values": "as above"}, {"step": "H2* → H2(g)", "times": "3", "values": "as above"}]}, "by_thermodynamics": {"about": "Each reactant's most favourable overall reaction by itself or with the film, whatever its rate, among the calculated solids and this network's gases, by rev-vdW-DF2's free energy at 300 °C.", "Zr(CH3O)(MeCp)2(CH3)": {"reaction": "29/2 ZrSi2(s) + Zr(CH3O)(MeCp)2(CH3)(g) → 1/2 ZrO2(s) + 15 ZrSi(s) + 14 SiC(s) + 10 H2(g)", "electronic energy, and free energy at 200, 300 and 400 °C with each gas at 1 bar, in eV": {"rev-vdW-DF2": [-6.92, -12.7, -13.47, -14.23], "r²SCAN+rVV10": [-8.97, -14.75, -15.51, -16.28], "optB88-vdW": [-8.27, -14.05, -14.82, -15.59], "RPBE": [-3.07, -8.85, -9.62, -10.38]}, "agreement": "The functionals agree on the sign at 300 °C, where they differ by up to 5.89 eV, or 44% of its mean size."}, "Si3H8": {"reaction": "Si3H8(g) → 3 Si(s) + 4 H2(g)", "electronic energy, and free energy at 200, 300 and 400 °C with each gas at 1 bar, in eV": {"rev-vdW-DF2": [-0.87, -2.29, -2.55, -2.82], "r²SCAN+rVV10": [-0.72, -2.15, -2.41, -2.68], "optB88-vdW": [-0.78, -2.2, -2.47, -2.74], "RPBE": [-0.21, -1.63, -1.89, -2.16]}, "agreement": "The functionals agree on the sign at 300 °C, where they differ by up to 0.66 eV, or 28% of its mean size."}}, "decomposition_in_the_gas": {"method": "Single points in Gaussian bases in our DFT code, on PBE0-D3(BJ) structures, for the single steps that a search with the learned potential OrbMol-v2 found likeliest. Saddles have transition-state theory's rates, and bonds that break without one a ceiling, from rejoining at every collision. The rates are for 10 Pa of the vapour in 100 Pa of N2, and are forward ones alone, so less is lost where the products rejoin. Surfaces, chains and routes of several steps aren't counted, and can be far faster. Against 5 measured rates of silanes' and aluminium alkyls' eliminations at high pressure, the rates were off by a mean factor of 18.1 in ωB97M-V, 19.8 in PBE0-D3(BJ) and 86.0 in r²SCAN-D4. As free-energy barriers, in ωB97M-V, 8 differences between them of over 0.2 eV (0.68 on average) were 29% off, and 100% had the right sign. So ωB97M-V missed our pass mark (tenfold, with differences under 50% off and 85% right in sign). No transition metal's rate was checked, nor the slowing at low pressure. These rates aren't in the simulation.", "Zr(CH3O)(MeCp)2(CH3)": {"fastest_at_400_°C": "Zr(CH3O)(MeCp)2(CH3) → Zr(HCHO)(MeCp)2 + CH4", "log10 of the calculated channels' forward rate per second at 200, 300 and 400 °C": {"ωB97M-V": [-4.4, -1.5, 0.6], "PBE0-D3(BJ)": [-2.4, 0.2, 2.0], "r²SCAN-D4": [-1.9, 0.6, 2.4], "ωB97M(2)": [-3.8, -0.9, 1.0]}}, "Si3H8": {"fastest_at_400_°C": "Si3H8 → SiH3SiH + SiH4", "log10 of a ceiling on the calculated channels' forward rate per second at 200, 300 and 400 °C": {"ωB97M-V": [-6.4, -2.3, 0.6], "PBE0-D3(BJ)": [-8.8, -4.2, -1.2], "r²SCAN-D4": [-8.9, -4.2, -1.1], "ωB97M(2)": [-6.9, -2.7, 0.2], "CCSD(T)": [-7.0, -2.7, 0.2]}}}}, "simulated_growth": {"about": "Simulated every 25 °C. Growth is the metal's atoms a nm² in the last cycle, and counts from 0.15. It's unlimited, as in chemical vapour deposition, if it's over 30 or if a dose of the precursor by itself still deposits over a quarter as much after 200 to 1,900 s of it, on the shared steps, which lack any traps or routes that this cycle's add. That deposit may then still be changing, by tenfold or more. What one reactant deposits otherwise is named at about that share, and etching is a net loss of the metal. Such rates assume an endless supply of gas. Self-limited growth needn't be saturated, since the cycle may clear the residues that stop a reactant by itself. A window is where growth is self-limited, the metal's share of the deposit is within 9 at.% of the film's, the precursor doesn't go on depositing with its residues, and no foreign solid is named. One is named only if it's favoured at the end of every dose (in unlimited growth, of the precursor's), among the elements and the incomplete set of compounds, nearly all binary, that were calculated. The face also has to hold over one atom a nm² of each of its foreign elements, even if only in whole ligands, so a solid may be favoured within a window too. Of several, the one that gains most for each of its atoms is named, though another may be more stable. All four functionals put every checked deposition from a halide, a carbonyl or RuO4 too far uphill, by about half of its enthalpy's mean size, so a lack of growth, or etching, may be false even where they agree.", "doubt": "The precursor's carbon has no sink in the model's main runs, so any that stays shuts the face, and limits the growth by assumption. A lack of deposition by the precursor alone, or a window's upper end, is therefore no sign that it's stable. In the other limit, if its carbon can also become graphite with no barrier, which may be too easy, the precursor alone first goes on depositing at 500 °C in rev-vdW-DF2. Only bare C atoms and chains become graphite, so any other fragments can jam the face, and delay that by over 100 K.", "rev-vdW-DF2": {"outcomes": {"50 to 325 °C": "no growth of ZrSi2, with solid SiC favoured", "350 °C": "no growth of ZrSi2, with solid C favoured", "375 to 650 °C": "no growth of ZrSi2, with solid SiC favoured"}, "°C": [100, 150, 200, 250, 300, 350, 400], "Zr in a cycle": [0, 0, 0, 0, 0, 0, 0], "Si in a cycle": [0, 0, 0, 0, 0, 0, 0], "Zr from the precursor alone, with no sink for its carbon": [0, 0, 0, 0, 0, 0, 0], "Zr from the precursor alone, if its residues can form solids, and its carbon graphite, with no barrier": [0, 0, 0, 0, 0, 0, 0], "still_changing_in_the_last_cycle": "450 to 475 and 600 to 625 °C", "C left in broken ligands by its first dose": [1.3, 9.0, 14, 18, 18, 17, 16], "at_400_°C_where_the_cycles_give_no_growth": {"left_on_each_nm2": {"Si*": 16, "CCC*": 1.7, "O*": 1.4, "Zr(cyclo[C(CH2)CHCHCHCH])*": 1.3}, "most_limiting_step": "The face is still slowly filling with O, of which the doses remove less than they bring."}}, "r²SCAN+rVV10": {"outcomes": {"50 to 350 °C": "no growth of ZrSi2, with solid SiC favoured", "375 to 400 °C": "no growth of ZrSi2, with solid C favoured", "425 to 650 °C": "no growth of ZrSi2, with solid SiC favoured"}, "°C": [100, 150, 200, 250, 300, 350, 400], "Zr in a cycle": [0, 0, 0, 0, 0, 0, 0], "Si in a cycle": [0, 0, 0, 0, 0, 0, 0], "Zr from the precursor alone, with no sink for its carbon": [0, 0, 0, 0, 0, 0, 0], "Zr from the precursor alone, if its residues can form solids, and its carbon graphite, with no barrier": [0, 0, 0, 0, 0, 0, 0], "still_changing_in_the_last_cycle": "525 °C", "C left in broken ligands by its first dose": [1.5, 5.4, 16, 15, 16, 18, 17], "at_400_°C_where_the_cycles_give_no_growth": {"left_on_each_nm2": {"Si*": 16, "Zr(cyclo[C(CH2)CHCHCHCH])*": 1.6, "O*": 1.0, "CCC*": 0.85}, "most_limiting_step": "Zr(cyclo[C(CH2)CHCHCHCH])* → Zr* + cyclo[C(CH2)CHCHCHCH]*, in the dose and purge of Si3H8. Its barrier on the bare face is 2.57 eV. Made ten times faster both ways, it raises the growth a few cycles later from 7.6e-05 to 0.00075, the most of 17 tried that pile up no residue. Over the last 20 of 200 more cycles the mean growth is 0.00072 with that haste, and 7.5e-05 without. It makes a bare adatom, which real growth may not need."}}, "optB88-vdW": {"outcomes": {"50 to 650 °C": "no growth of ZrSi2, with solid SiC favoured"}, "°C": [100, 150, 200, 250, 300, 350, 400], "Zr in a cycle": [0, 0, 0, 0, 0, 0, 0], "Si in a cycle": [0, 0, 0, 0, 0, 0, 0], "Zr from the precursor alone, with no sink for its carbon": [0, 0, 0, 0, 0, 0, 0], "Zr from the precursor alone, if its residues can form solids, and its carbon graphite, with no barrier": [0, 0, 0, 0, 0, 0, 0], "still_changing_in_the_last_cycle": "475 and 600 to 625 °C", "C left in broken ligands by its first dose": [1.5, 8.6, 17, 20, 18, 16, 16], "at_400_°C_where_the_cycles_give_no_growth": {"left_on_each_nm2": {"Si*": 16, "CCC*": 1.7, "O*": 1.6, "Zr(cyclo[C(CH2)CHCHCHCH])*": 1.4}, "most_limiting_step": "The face is still slowly filling with O, of which the doses remove less than they bring."}}, "RPBE": {"outcomes": {"50 to 275 °C": "no growth of ZrSi2", "300 to 500 °C": "no growth of ZrSi2, with solid SiC favoured", "525 to 550 °C": "no growth of ZrSi2, with solid C favoured", "575 °C": "no growth of ZrSi2, with solid SiC favoured", "600 to 650 °C": "no growth of ZrSi2"}, "°C": [100, 150, 200, 250, 300, 350, 400], "Zr in a cycle": [0, 0, 0, 0, 0, 0, 0], "Si in a cycle": [0, 0, 0, 0, 0, 0, 0], "Zr from the precursor alone, with no sink for its carbon": [0, 0, 0, 0, 0, 0, 0], "Zr from the precursor alone, if its residues can form solids, and its carbon graphite, with no barrier": [0, 0, 0, 0, 0, 0, 0], "C left in broken ligands by its first dose": [0, 0, 0, 0.0093, 0.015, 0.02, 0.027], "at_400_°C_where_the_cycles_give_no_growth": {"left_on_each_nm2": {"Si*": 6.6, "C*": 0.4, "Zr(cyclo[C(CH2)CHCHCHCH])*": 0.2, "O*": 0.2}, "most_limiting_step": "The face is still slowly filling with C, of which the doses remove less than they bring."}}, "rev-vdW-DF2, if every adsorbate crowds every other": {"50 °C": "no growth of ZrSi2", "75 to 300 °C": "no growth of ZrSi2, with solid SiC favoured", "325 to 425 °C": "no growth of ZrSi2, with solid C favoured", "450 °C": "no growth of ZrSi2, with solid SiC favoured", "475 to 650 °C": "no growth of ZrSi2"}}, "one_simulated_cycle": {"about": "Cycle 100 of rev-vdW-DF2's simulation at 400 °C, on each nm². Only the largest amounts are given.", "doses": [{"dose": "Zr(CH3O)(MeCp)2(CH3)", "gases_given_off_less_taken_up": {}, "left_after_its_purge": {"Si*": 16, "CCC*": 1.7, "O*": 1.4, "Zr(cyclo[C(CH2)CHCHCHCH])*": 1.3, "cyclo[CCCHCHCH]*": 0.55}, "change_in_solids": {}}, {"dose": "Si3H8", "gases_given_off_less_taken_up": {"H2(g)": 0.0059}, "left_after_its_purge": {"Si*": 16, "CCC*": 1.7, "O*": 1.4, "Zr(cyclo[C(CH2)CHCHCHCH])*": 1.3, "cyclo[CCCHCHCH]*": 0.54}, "change_in_solids": {}}]}, "simulated_window_up_to_400_°C": {"rev-vdW-DF2": "none", "r²SCAN+rVV10": "none", "optB88-vdW": "none", "RPBE": "none", "agreement": "No functional has one.", "rev-vdW-DF2, if every adsorbate crowds every other": "none", "rev-vdW-DF2, if the steps whose tops weren't found have no barrier": "none"}}